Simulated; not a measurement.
{"material": "amorphous Al₆₀La₄₀ oxide", "family": "amorphous high-κ oxides", "design": {"base": "Al", "second": "La", "second_percent": 40, "third": null, "third_percent": 0, "fourth": null, "fourth_percent": 0, "nitrogen": 0}, "nominal_atomic_percent": {"Al": 24.0, "La": 16.0, "O": 60.0}, "method": "One cell of this glass, which learned potentials quenched from the melt and DFT then relaxed. One cell's values scatter about the glass's. Springs kept the hot anions from pairing. So fast a quench leaves more disorder than a real glass has, and the composition may really crystallise or unmix. VASP then calculated the cells in r²SCAN+rVV10 at one k-point, without spin. A cell counts as relaxed if no force is over 0.15 eV/Å. A learned potential proposes how the ions follow a strain or a field, and directions in which it slides are pinned. That can leave one cell's modulus a fifth too high. The moduli are Voigt's averages, an upper bound. Neighbours are counted within 1.32 times the cation's usual distance to its three nearest anions, and their means are over the cations. The mean bond length averages each kind of bond's median. The formation energy is from the elements' crystals and molecules, whose runs had their own cutoff and k-meshes, with no correction. The electrons' responses are plain r²SCAN's. The spectrum is of independent electrons on a finer mesh, with the empty bands raised by HSE06's shift. Tauc's line is fitted where α is 30,000 to 200,000 per cm, and no gap is given where it ends well below the cells' lowest transitions. The index is at 633 nm, from ε∞ in a finite field, with that spectrum's dispersion.", "check_against_measurements": {"summary": "Against measurements on dense films and bulk glasses of oxides and oxynitrides, this method's mean error, and its root-mean-square error in a change, were: density 1% low and 5% (45 cases); Young's modulus 18% low and 21% (29 cases); index 1% high and 3% (34 cases); dielectric constant κ 3% low and 37% (76 cases); Tauc gap 13% low and 23% (31 cases, and 1 with no value). Over amorphous materials of all sorts, they were 1% high and 2% for 50 bond lengths, and 1% high and 13% for 53 coordination numbers. No formation energy or thermal conductivity was compared.", "properties": {"density": {"bar": "met", "least_change_taken_as_resolved": "12%"}, "Young's modulus": {"bar": "missed, with an error in a change of 21% (23% among films), against a bar of 11% and 64% for predicting no change", "least_change_taken_as_resolved": "26%"}, "refractive index": {"bar": "missed, with an error in a change of 4.1% among films, against a bar of 3.5% and 19% for predicting no change", "least_change_taken_as_resolved": "7%"}, "dielectric constant κ": {"bar": "missed, with an error in a change of 37% (45% among films), against a bar of 15% and 90% for predicting no change", "least_change_taken_as_resolved": "57%"}, "Tauc gap": {"bar": "missed, with an error in a change of 23%, against a bar of 9% and 39% for predicting no change", "least_change_taken_as_resolved": "26%"}, "mean bond length": {"bar": "missed, with an error in a change of 2.7% among films, against a bar of 2% and 22% for predicting no change", "least_change_taken_as_resolved": "4%"}, "mean coordination number": {"bar": "missed, with an error in a change of 13% (15% among films), against a bar of 10% and 69% for predicting no change", "least_change_taken_as_resolved": "17%"}}}, "atoms_in_the_cell": {"Al": 24, "La": 16, "O": 60}, "density_g_per_cm3": 4.547, "youngs_modulus_gpa": 91.101, "mean_coordination": 5.3, "mean_bond_length_angstrom": 2.145, "formation_energy_ev_per_atom": -3.46, "static_dielectric_constant": 14.556, "refractive_index": 1.828, "tauc_gap_ev": 5.781, "bulk_modulus_gpa": 82.912, "shear_modulus_gpa": 34.59, "electronic_dielectric_constant": 3.271, "hse06_gap_between_levels_at_gamma_ev": 5.308, "failures": [], "structure_from_the_learned_potential": {"cubic_cell_side_angstrom": 11.182, "positions_angstrom": {"Al": [[10.483, 0.409, 1.33], [10.632, 9.721, 8.726], [1.808, 6.987, 2.298], [3.678, 3.943, 5.795], [5.202, 10.559, 11.178], [4.512, 2.04, 11.092], [4.343, 2.297, 3.081], [6.159, 10.103, 5.694], [4.69, 4.324, 9.57], [9.114, 3.186, 8.236], [3.249, 10.95, 5.071], [0.93, 8.104, 10.921], [8.606, 5.756, 5.748], [5.998, 5.192, 1.186], [2.45, 6.535, 8.719], [0.944, 0.978, 6.969], [11.151, 7.395, 6.731], [0.28, 1.921, 9.887], [3.568, 5.373, 3.423], [7.458, 5.478, 8.541], [7.986, 8.363, 4.25], [8.243, 8.243, 7.349], [10.676, 1.971, 3.961], [2.454, 3.168, 8.701]], "La": [[8.146, 2.971, 0.234], [3.06, 7.923, 5.635], [10.897, 5.268, 9.859], [8.713, 8.534, 0.422], [7.403, 0.146, 9.258], [1.276, 3.282, 1.525], [7.127, 0.339, 2.78], [2.744, 10.88, 1.781], [3.058, 10.46, 8.781], [9.087, 0.257, 6.043], [0.591, 4.346, 5.837], [0.092, 9.227, 3.587], [7.001, 3.004, 5.288], [5.455, 7.874, 9.634], [9.592, 5.498, 2.595], [5.232, 8.123, 2.127]], "O": [[2.382, 0.144, 6.53], [9.18, 9.978, 9.638], [3.668, 0.911, 3.87], [5.229, 3.649, 6.371], [10.291, 9.874, 1.487], [6.112, 1.204, 11.046], [7.936, 7.396, 5.787], [9.745, 2.102, 9.589], [1.776, 6.704, 10.3], [11.159, 3.611, 3.57], [6.082, 2.322, 3.051], [8.495, 4.416, 9.486], [8.004, 4.769, 7.039], [0.893, 8.443, 5.753], [5.142, 5.552, 2.658], [8.881, 1.084, 1.293], [6.772, 0.469, 5.216], [5.801, 5.452, 8.942], [8.331, 4.791, 4.371], [4.206, 8.977, 0.076], [1.468, 1.522, 8.596], [4.456, 9.947, 5.962], [10.004, 8.392, 7.63], [2.423, 3.277, 6.879], [3.657, 0.385, 10.845], [0.262, 6.974, 3.103], [7.735, 7.222, 8.66], [2.277, 5.287, 2.118], [0.909, 9.355, 9.648], [0.269, 0.888, 2.797], [4.038, 2.656, 9.437], [3.58, 3.601, 3.986], [5.074, 10.619, 1.865], [7.667, 4.755, 1.435], [5.293, 3.947, 0.046], [1.643, 8.463, 1.319], [6.401, 9.12, 4.212], [1.264, 3.434, 10.118], [6.069, 6.794, 0.42], [9.165, 9.619, 4.56], [8.988, 1.611, 4.161], [3.274, 7.261, 3.303], [5.306, 10.328, 9.165], [10.53, 7.284, 11.014], [2.429, 9.806, 3.995], [3.061, 5.555, 5.286], [8.256, 7.637, 2.698], [10.412, 4.165, 0.733], [10.928, 10.998, 7.569], [3.451, 7.88, 8.174], [7.325, 9.725, 7.067], [1.055, 6.359, 7.646], [10.643, 3.871, 7.743], [3.175, 4.928, 8.867], [0.085, 1.748, 5.642], [3.577, 2.237, 1.465], [6.83, 9.735, 11.172], [10.286, 6.195, 5.811], [0.503, 1.055, 0.203], [8.117, 1.954, 7.45]]}}, "structure_relaxed_by_dft": {"cubic_cell_side_angstrom": 11.183, "positions_angstrom": {"Al": [[10.486, 0.388, 1.32], [10.63, 9.713, 8.728], [1.815, 6.986, 2.274], [3.682, 3.952, 5.795], [5.214, 10.577, 0.006], [4.51, 2.056, 11.09], [4.341, 2.301, 3.073], [6.164, 10.111, 5.682], [4.674, 4.335, 9.563], [9.1, 3.192, 8.239], [3.239, 10.959, 5.069], [0.93, 8.113, 10.916], [8.603, 5.741, 5.757], [6.006, 5.21, 1.181], [2.442, 6.542, 8.72], [0.941, 0.964, 6.979], [11.148, 7.39, 6.724], [0.274, 1.905, 9.884], [3.564, 5.382, 3.421], [7.442, 5.484, 8.547], [8.0, 8.352, 4.257], [8.242, 8.248, 7.343], [10.696, 1.936, 3.959], [2.444, 3.17, 8.695]], "La": [[8.141, 2.976, 0.248], [3.066, 7.934, 5.632], [10.899, 5.263, 9.857], [8.691, 8.489, 0.427], [7.438, 0.159, 9.277], [1.273, 3.278, 1.512], [7.141, 0.325, 2.766], [2.728, 10.898, 1.79], [3.067, 10.472, 8.79], [9.085, 0.26, 6.052], [0.587, 4.335, 5.823], [0.08, 9.197, 3.573], [6.99, 2.988, 5.288], [5.454, 7.882, 9.638], [9.603, 5.47, 2.613], [5.215, 8.136, 2.123]], "O": [[2.369, 0.11, 6.541], [9.173, 9.955, 9.639], [3.625, 0.938, 3.87], [5.237, 3.677, 6.38], [10.263, 9.857, 1.481], [6.121, 1.236, 11.044], [7.922, 7.38, 5.79], [9.735, 2.112, 9.602], [1.786, 6.71, 10.313], [11.177, 3.58, 3.565], [6.083, 2.312, 3.037], [8.477, 4.415, 9.492], [8.014, 4.759, 7.059], [0.901, 8.427, 5.744], [5.132, 5.582, 2.638], [8.898, 1.095, 1.29], [6.771, 0.478, 5.201], [5.78, 5.474, 8.938], [8.347, 4.75, 4.392], [4.215, 8.982, 0.081], [1.472, 1.523, 8.595], [4.461, 9.958, 5.942], [10.004, 8.395, 7.62], [2.425, 3.276, 6.873], [3.665, 0.395, 10.849], [0.269, 6.959, 3.084], [7.728, 7.23, 8.658], [2.279, 5.282, 2.109], [0.92, 9.36, 9.638], [0.284, 0.853, 2.785], [4.024, 2.665, 9.442], [3.611, 3.618, 3.983], [5.064, 10.648, 1.877], [7.669, 4.762, 1.442], [5.289, 3.971, 0.039], [1.639, 8.481, 1.317], [6.421, 9.124, 4.193], [1.252, 3.426, 10.116], [6.117, 6.824, 0.427], [9.173, 9.61, 4.585], [9.001, 1.592, 4.163], [3.268, 7.266, 3.294], [5.333, 10.337, 9.2], [10.528, 7.292, 10.981], [2.425, 9.812, 3.988], [3.053, 5.562, 5.277], [8.308, 7.618, 2.72], [10.417, 4.184, 0.736], [10.907, 11.016, 7.596], [3.457, 7.887, 8.18], [7.327, 9.73, 7.053], [1.04, 6.363, 7.66], [10.64, 3.853, 7.731], [3.153, 4.929, 8.865], [0.091, 1.715, 5.639], [3.576, 2.252, 1.46], [6.848, 9.763, 0.077], [10.283, 6.191, 5.8], [0.51, 1.03, 0.195], [8.102, 1.95, 7.466]]}}, "run_times": ["melt and quench on the learned potential PET-MAD-S 1.6 (with VASP's single points, to correct its pressure), 6 runs (100 atoms): 3,745 to 7,754 s each on 4 vCPUs (AMD EPYC, Intel Xeon).", "r²SCAN+rVV10 relaxation in VASP, 6 runs (100 atoms): 420 to 1,288 s each on 16 vCPUs (AMD EPYC, Intel Xeon).", "r²SCAN response to a field in VASP, 4 runs (100 atoms): 1,609 to 2,269 s each on 16 vCPUs (AMD EPYC).", "r²SCAN+rVV10 force constants in VASP, 4 runs (100 atoms): 622 to 1,197 s each on 16 vCPUs (AMD EPYC, Intel Xeon).", "r²SCAN+rVV10 elastic constants in VASP, 6 runs (100 atoms): 1,214 to 2,433 s each on 16 vCPUs (AMD EPYC, Intel Xeon).", "HSE06 levels in VASP, 4 runs (100 atoms): 202 to 430 s each on 16 vCPUs (AMD EPYC, Intel Xeon).", "r²SCAN optical spectrum in VASP, 4 runs (100 atoms): 688 to 1,226 s each on 16 vCPUs (AMD EPYC)."]}